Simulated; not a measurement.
{"formula": "Ag2In2GeSe6", "space_group": "Cc", "property": "relaxed structure and ground state", "method": {"name": "revPBE", "program": "dft", "in_general": "The crystal is relaxed with density functional theory in a plane-wave PAW code, using revPBE, a GGA functional, with spin. DFT starts from a learned potential's guess (PET-MAD or PET-OMat) where that lies near the starting structure, and from the starting structure too where the guess goes far. A few collinear magnetic orders are tried wherever a moment survives, and the relaxation keeps the starting symmetry unless such an order lowers it. All this is at 0 K, for perfectly ordered crystals, without zero-point energy, spin–orbit coupling, a Hubbard U or long-range dispersion forces."}, "structure": {"cell": {"a": 13.225, "b": 7.807, "c": 13.172, "beta": 108.96}, "sites": [["Ag", "4a", 0, 0.0976, 0], ["Ag", "4a", 0.1962, 0.2975, 0.6532], ["In", "4a", 0.0105, 0.4075, 0.3032], ["In", "4a", 0.3408, 0.0626, 0.0026], ["Ge", "4a", 0.268, 0.2264, 0.2465], ["Se", "4a", 0.0078, 0.257, 0.4858], ["Se", "4a", 0.1997, 0.0209, 0.8053], ["Se", "4a", 0.1988, 0.2514, 0.0565], ["Se", "4a", 0.2124, 0.4792, 0.3176], ["Se", "4a", 0.3886, 0.2271, 0.6163], ["Se", "4a", 0.458, 0.2416, 0.3004]], "relaxed_in": "revPBE", "starting_structure": "a measured one from the Crystallography Open Database", "before_relaxation": {"space_group": "Cc", "cell": {"a": 12.692, "b": 7.492, "c": 12.644, "beta": 109.5}, "sites": [["Ag", "4a", 0, 0.089, 0], ["Ag", "4a", 0.2027, 0.2947, 0.6597], ["In", "4a", 0.0205, 0.408, 0.3071], ["In", "4a", 0.3399, 0.0632, 0.0055], ["Ge", "4a", 0.2725, 0.2355, 0.2483], ["Se", "4a", 0.0091, 0.2639, 0.4894], ["Se", "4a", 0.1941, 0.0089, 0.8058], ["Se", "4a", 0.1966, 0.2661, 0.0553], ["Se", "4a", 0.2254, 0.4864, 0.3328], ["Se", "4a", 0.3925, 0.23, 0.62], ["Se", "4a", 0.4647, 0.2465, 0.294]]}}, "values": {"volume_Å3_per_atom": 29.23, "density_g_per_cm3": 5.12, "formation_energy_eV_per_atom": -0.35, "band_gap_eV": 0.59, "least_direct_gap_eV": 0.59, "magnetic_order": "none"}, "measured": ["Measured at an unlisted temperature: a = 12.692 Å, b = 7.492 Å, c = 12.644 Å and β = 109.50° (Krykhovets et al., Journal of Alloys and Compounds, 1999; COD 1509808). The relaxed volume is 13.5% larger. In the measured cell, the relaxed fractional coordinates put every atom within 0.18 Å of its measured place."], "notes_on_the_results": {"notes": ["Relaxed Ag₂In₂GeSe₆: space group Cc, 22 atoms in the primitive cell, 29.23 Å³ per atom, 5.12 g/cm³", "Neighbours: Ag1 and Ag2 have 4 Se at 2.73 to 2.93 Å [AgSe₄, with angles of 87 to 124°]. In1 and In2 have 4 Se at 2.66 to 2.70 Å [InSe₄ tetrahedron, angles 90 to 118°]. Ge has 4 Se (1 at 2.37, 2 at 2.38 and 1 at 2.40 Å) [GeSe₄ tetrahedron, angles 106 to 115°]. Se1 and Se5 have 2 In at 2.67 to 2.69 Å and 2 Ag at 2.76 to 2.80 Å. Se2, Se3, Se4 and Se6 have 1 Ge at 2.37 to 2.40 Å, 1 In at 2.66 to 2.70 Å and 1 Ag at 2.73 to 2.93 Å. The shortest In–Ge distance is 3.86 Å, Ag–Ge 3.93 Å and In–In 3.98 Å.", "Formation energy: −0.350 eV per atom, from fcc Ag (space group Fm-3m), tetragonal In (space group I4/mmm), Ge (space group Fd-3m) and trigonal Se (space group P3_121).", "Magnetism: no moments survive from a start with parallel spins.", "Band gap (revPBE): 0.59 eV, direct, at Γ."]}, "run_times": {"this_calculation": ["The learned potential PET-MAD, first guess at the structure, which DFT may not use (22 atoms): 12 s on 4 vCPUs (Intel Xeon).", "revPBE single point, 2 runs (22 atoms): 53 s (18 k-points, spin-polarised) and 53 s (64 k-points) on 4 vCPUs (AMD EPYC).", "revPBE single point (22 atoms, 120 k-points): 28 s on 16 vCPUs (AMD EPYC).", "revPBE relaxation (22 atoms, 32 k-points, 8 steps): 32 s on 16 vCPUs (AMD EPYC).", "revPBE single point with band energies (22 atoms, 32 k-points, bands at 77 k-points): 46 s on 16 vCPUs (AMD EPYC).", "revPBE single point with band energies (22 atoms, 32 k-points, bands at 5 k-points): 28 s on 4 vCPUs (AMD EPYC).", "Together these used 38 vCPU-minutes."]}}